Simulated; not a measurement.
{"formula": "BaBAsO5", "space_group": "P3_121", "property": "vacancy", "of": {"defect": "B vacancy", "charge": 0}, "method": {"name": "r²SCAN supercell, relaxed in a fixed cell", "program": "dft", "known_error": "In 25 pure metals the vacancy's energy was 0.3 eV from the measured one on average and up to 1.1 eV off, and five vacancies other than O's in compounds with a gap were 0.2 to 1.1 eV too low; no alloy or metallic compound was checked, and of magnetic compounds only two oxides, whose O vacancies were 0.3 and 0.9 eV too high."}, "notes": ["It is in a supercell of 72 atoms that repeats every 10.2 Å.", "In the compound the chemical potential of B is at most its element's, and wherever it is lower, the vacancy costs less by as much.", "Only the neutral defect was calculated, though in a crystal with a gap a charged one may cost less.", "The remaining notes are on the crystal's structure and ground state.", "The gap in r²SCAN is typically 20 to 30% too narrow, by our tests."], "caution": "Some of these results are doubtful; see the notes after them.", "structure": {"cell": {"a": 7.32, "c": 7.122}, "sites": [["Ba", "3a", 0.3905, 0, "1/3"], ["B", "3a", 0.9037, 0, "1/3"], ["As", "3b", 0.3951, 0, "5/6"], ["O", "3b", 0.9715, 0, "5/6"], ["O", "6c", 0.1438, 0.3225, 0.023], ["O", "6c", 0.1508, 0.5845, 0.3151]], "relaxed_in": "r²SCAN", "starting_structure": "a measured one from the Crystallography Open Database"}, "values": {"formation_energy_with_its_atom_put_in_its_element_eV": 8.81, "the_same_with_no_atom_moved_eV": 11.74, "element_as": "α-rhombohedral B (space group R-3m)", "change_of_net_moment_muB": 1.0}, "ground_state": {"method": "r²SCAN", "program": "dft", "energy_above_hull_meV_per_atom": 0, "magnetic_order": "none"}, "notes_on_the_results": {"notes": ["Relaxing moves the nearest atoms: 4 O by between 0.24 Å inwards and 0.69 Å outwards. That counts only the distance from the site, and the whole move is up to 1.35 Å. The distances that shorten by 0.4 Å or more, to under 3.6 Å, are 1 O–O from 2.40 to 1.33 Å, 1 B–O from 3.60 to 2.42 Å, 1 As–O from 3.67 to 3.08 Å, 1 B–O from 3.94 to 2.81 Å, 1 O–O from 3.88 to 2.75 Å, 1 O–O from 3.66 to 2.97 Å and 5 more, which may include new bonds. One further O atom moves by 0.7 Å.", "The crystal's gap in r²SCAN is 4.58 eV, and the vacancy leaves 1.0 electrons in it, about 0.3 eV above the valence band, and 1.0 empty states in it, about 1.9 eV above the valence band.", "Many real oxides, nitrides and halides trap a hole on one or two anions beside a cation's vacancy, and a functional without exact exchange tends to spread it. So such a vacancy's empty levels may lie much deeper in the gap, and nothing here shows that it is a shallow acceptor.", "A learned potential (PET-OMat) gave DFT its first guess. It also pushed the atoms around this vacancy to look for other minima, and the lowest that it reached in that way led DFT to the form that counts. Such a search can miss a still lower one. Seven further starting structures for DFT had a new bond between two of the vacancy's anions, or one anion moved into the empty site. Those gave no clearly lower form. Also relaxed: the same site from a starting structure with an anion in the empty site, 0.09 eV higher (its largest move is O's 1.35 Å, its shortest new contact is O–O at 1.32 Å and its highest filled level lies about 0.3 eV above the valence band); the same site from a starting structure with an anion in the empty site, 0.96 eV higher (its largest move is O's 0.84 Å and its shortest new contact is O–O at 1.47 Å); the same site from a starting structure with bonded anions, 1.21 eV higher (its largest move is O's 1.29 Å, its shortest new contact is O–O at 1.39 Å and its highest filled level lies about 0.4 eV above the valence band); the same site from a starting structure with bonded anions, 1.31 eV higher; the same site from its first guess, 1.56 eV higher; the same site from a starting structure with bonded anions, 2.43 eV higher.", "The remaining notes are on the crystal's structure and ground state.", "The crystal's relaxation began in space group P3_1 with 24 atoms in the primitive cell, and ended within 0.03 Å of the higher symmetry of space group P3_121."]}, "run_times": {"this_property": ["The learned potential PET-OMat, relaxations of a supercell with a vacancy (71 atoms, 1 defect position): 3.1 min on 16 vCPUs (AMD EPYC).", "r²SCAN relaxation in a fixed cell, 21 runs (9 k-points): from 32 s (72 atoms, 7 steps) to 2.0 min (71 atoms, spin-polarised, 10 steps) on 16 vCPUs (AMD EPYC), summing to 24 min.", "r²SCAN single point, 23 runs (71 atoms, spin-polarised): from 23 s to 93 s (both of those: 9 k-points) on 16 vCPUs, summing to 17 min.", "r²SCAN single point, 2 runs (24 atoms): 10 s (3×3×3 k-mesh) and 23 s (81 k-points) on 4 vCPUs (AMD EPYC).", "Together these used 12 vCPU-hours.", "Its runs, timed or not, include those on the perfect crystal, but not any shared ones behind its element's energy."]}}